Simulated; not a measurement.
{"formula": "Ni3S", "space_group": "C2", "property": "magnetic ground state among collinear orders", "method": {"name": "r²SCAN", "program": "dft", "known_error": "On metals of V to Ni other than oxides and halides in our tests, it told rightly whether a magnet has a net moment or is an antiferromagnet in 82 of 96, made strong magnets' net moments 14% too large on average, and gave moments to 13 of 22 that have no magnetic order. Its competing phases and elements may have used any of our builds. Put on one zero, their energies agreed within 0.13 meV per atom in nine of ten, but about one magnetic run in fifty ended in another state."}, "notes": ["The moments are spins alone, and a site's is that within a sphere whose radius is about 0.4 of its atom's shortest bond.", "A label such as Ni1 counts that element's sites, in the structure's order.", "Moments that are too large can reverse the polarisation's sign, as they do in iron.", "In our tests r²SCAN made most magnetic metals' net moments too large, a few by over half. A weak moment can be several times too large, and even a large one may not be real."], "caution": "Some of these results are doubtful; see the notes after them.", "structure": {"cell": {"a": 7.258, "b": 4.097, "c": 6.403, "beta": 100.84}, "sites": [["Ni", "4c", 0.0323, 0, 0.1926], ["Ni", "4c", 0.1614, 0.5287, 0.9914], ["Ni", "4c", 0.184, 0.76, 0.5793], ["S", "4c", 0.1958, 0.2589, 0.7103]], "relaxed_in": "r²SCAN", "starting_structure": "a calculated one from the Alexandria database"}, "values": {"magnetic_order": "ferromagnetic", "kind_of_order_is_decided_in_this_method": false, "net_moment_μB_per_formula_unit": 0.32, "magnetisation_T": 0.08, "site_moments_μB": {"Ni1": 0.1, "Ni2": 0.25}, "spin_polarisation_at_fermi_level_percent": -31, "list_of_orders": [{"order": "spins opposed in 1/3 of the Ni2–Ni2 pairs at 6.28 Å", "energy_meV_per_magnetic_atom": -0.8}, {"order": "parallel spins", "energy_meV_per_magnetic_atom": 0}, {"order": "no moments", "energy_meV_per_magnetic_atom": 2.0}]}, "ground_state": {"method": "r²SCAN", "program": "dft", "energy_above_hull_meV_per_atom": 120}, "notes_on_the_results": {"notes": ["By their coarse meshes of k-points, the list's energies can be several meV off.", "The polarisation is averaged over about 0.1 eV, and is negative since it favours the minority spin.", "The magnetic order is undecided, since the lowest states are too close to rank with confidence. One of them has opposed spins and no net moment, and the values are for another. DFT often gives a metal weak moments that the real one lacks, so this one's may not be real.", "No state is clearly lower than this one, of those found from ten collinear starts. The list's distances and energies, per magnetic atom, are from rougher runs with fewer k-points, on the structure relaxed from parallel spins. With the full k-points, and relaxed only where that promised a gain, the best other state lies 0.2 meV per magnetic atom lower. That is so slight that parallel spins are shown by convention. The atoms that count as magnetic here are 1/3 of the Ni."]}}